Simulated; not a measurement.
{"formula": "CaSe2O5", "space_group": "C2/c", "property": "spin–orbit splittings at the band edges", "method": {"name": "r²SCAN with spin–orbit coupling", "program": "dft", "known_error": "In our tests on 11 semiconductors with no atom heavier than tellurium, r²SCAN's split-off energies were typically 5% under the measured ones (in Carrier and Wei, arXiv:cond-mat/0403409), while its gaps are usually too narrow, and its spin splittings have had only one test against measurement (Sakano et al., arXiv:1205.3005)."}, "notes": ["The bands, and so the gap, were made self-consistent with spin–orbit coupling, with no atom moved.", "The crystal has an inversion, which with time reversal keeps every level twofold, so no band's spins are split.", "Coordinates of k are in the reciprocal axes of the conventional cell.", "The remaining notes are on the crystal's structure and ground state.", "The gap in r²SCAN is typically 20 to 30% too narrow, by our tests."], "caution": "The crystal's structure or ground state is in some doubt; see the notes after the results.", "structure": {"cell": {"a": 8.185, "b": 11.623, "c": 6.174, "beta": 119.59}, "sites": [["Ca", "4e", 0, 0.0857, 0.25], ["Se", "8f", 0.1419, 0.3595, 0.1197], ["O", "4e", 0, 0.4172, 0.25], ["O", "8f", 0.1644, 0.0657, 0.6886], ["O", "8f", 0.1906, 0.2258, 0.2251]], "relaxed_in": "r²SCAN", "starting_structure": "a calculated one from the Open Quantum Materials Database"}, "values": {"r²SCAN_gap_without_the_coupling_eV": 3.94, "r²SCAN_gap_with_the_coupling_eV": 3.94, "valence_top_at": "near k = (0.42, 1, −0.17)", "conduction_bottom_at": "near k = (0.67, 0, −0.19)", "valence_spin_splitting_meV": 0, "valence_spin_splitting_coefficient_α_eV_Å": 0, "conduction_spin_splitting_meV": 0, "conduction_spin_splitting_coefficient_α_eV_Å": 0}, "ground_state": {"method": "r²SCAN", "program": "dft", "energy_above_hull_meV_per_atom": 14, "magnetic_order": "none"}, "notes_on_the_results": {"notes": ["Without the coupling, neither edge is a threefold level that lies clear of the other bands, so no split-off energy is given.", "The remaining notes are on the crystal's structure and ground state.", "The crystal lies 14 meV per atom above another structure of this formula, a measured one (COD 2106897) in space group Pbca."]}, "run_times": {"this_property": ["r²SCAN+SOC single point with band energies (16 atoms, 45 k-points, with a search for the band edges over many further k-points): 14 s on 16 vCPUs (Intel Xeon)."]}}